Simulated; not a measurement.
{"material": "amorphous SiO₂/largely crystalline HfO₂ with an oxide layer of 50% Po and 50% Ta", "family": "dipole layers between amorphous silica and largely crystalline hafnia", "design": {"dopant": "Po", "codopant": "Ta", "share": 50}, "added_cations_1e14_per_cm2": {"Po": 3.63, "Ta": 3.63}, "method": "Learned potentials made this structure. NEP89 quenched the two films, and PET-MAD relaxed them, and then, with every mass set to 25 u, melted the middle of the stack at 5000 K, held it at 3200 K for 4.5 ps, cooled it to 1400 K in 9 ps and then to 100 K, and relaxed it. r²SCAN at 500 eV (PAW, Γ point, dipole correction) then relaxed it for up to 12 steps, towards 0.12 eV/Å. Atoms tagged 0 stayed where the potentials put them, and those tagged 2 moved as one body. The undoped stacks' and crystalline oxides' values were calculated beforehand in the DFT code, with the same PAW files. A threshold shift is the vacuum step of a blank, which is the same stack with a layer of HfO₂, less this stack's.", "check_against_measurements": "This method missed its check: for six elements, differences between mean shifts were 0.32 V off, where 0.25 was allowed and predicting no change gives 0.44. That supports a large change's direction, and not its size. The other quantities are unchecked. No measured shift was compared for Po.", "limits": "There is no silicon channel, gate metal or fixed charge, and the layer was put at the interface by hand. The potentials have no explicit long-range electrostatics. PET-MAD's energies favour large dipoles more than r²SCAN's do, so it probably exaggerates differences between layers. The slab's free faces can set its gap. The melt's height is fixed by an assumed volume for each oxide, which the added thickness mostly repeats.", "note": "This is one small glass. Its step scatters from glass to glass by 0.6 to 1.2 V, depending on the layer, so only the mean of many is a prediction. A state's shares are as the DFT code divides it among the atoms, and another division would give other shares.", "zero_of_the_shifts": "The blank only adds HfO₂ to HfO₂, which should shift nothing, yet its vacuum step lies 0.26 ± 0.05 V from that of the stack with no layer, for an unknown cause. So the zero of these shifts is unsure by about that much, and those from the blank were mostly more negative than the measured ones.", "threshold_shift_of_all_cells_V": {"mean": -0.796, "standard_error": 0.076, "cells": 125, "mean_from_the_stack_with_no_layer": -0.512}, "r2SCAN": {"vacuum_step_hafnia_less_silica_eV": -0.348, "slab_gap_eV": 1.52, "highest_filled_state_shares": {"O": 0.94, "Si": 0.0, "Hf": 0.05, "Po": 0.01, "Ta": 0.0}, "lowest_empty_state_shares": {"O": 0.46, "Si": 0.03, "Hf": 0.01, "Po": 0.51, "Ta": 0.0}, "threshold_shift_V": -0.881, "largest_force_left_eV_per_angstrom": 0.087, "dopants": {"Po": {"effective_coordination_number": 4.02, "oxygen_bond_angstrom": 2.132, "share_of_its_oxygens_on_Si": 0.18, "share_of_its_oxygens_on_Hf": 0.76}, "Ta": {"effective_coordination_number": 4.88, "oxygen_bond_angstrom": 1.932, "share_of_its_oxygens_on_Si": 0.41, "share_of_its_oxygens_on_Hf": 0.55}}, "Si_O_Si_bridges": 40, "oxygens_on_one_Si": 16, "O_O_bonds": 0}, "structure_from_the_learned_potentials": {"cell_angstrom": [10.5, 10.5, 30.0], "elements": "O Si O O Si Si O O O O O Si O Si O Si O O Si O O O O Si Si O Si O Si O Si O O O Si Si O O Si O O O Si O Si O Si Si Si O O O Si Si O O O Si O O O O O O O Si O O O O O O O O O Hf Hf O O O O O O O O Hf O O O O O O O Hf O O O O O O Hf Hf O O O O Hf O Hf Hf O O O Hf Hf O O O O Hf O O O Hf O Hf O O O Hf Hf Hf O Hf O Hf O Hf Hf Hf Hf O O Hf Po O O Ta Ta O O O Po O Ta O O O O O O Po O Po Ta O O O O O", "tags": "10000011001001100010110110111100101010111001000100110000111000100000101021221112222212211222121221111221111112211112122111212222222222111122111111111111111111111111111111", "positions_angstrom": [[8.356, 9.554, 9.778], [5.124, 1.172, 6.369], [5.323, 3.706, 8.707], [8.865, 1.651, 6.072], [7.66, 2.62, 6.591], [10.136, 1.412, 7.042], [7.636, 7.268, 15.047], [3.852, 0.41, 10.512], [8.237, 4.099, 6.338], [4.528, 6.225, 8.713], [0.066, 8.026, 12.391], [8.641, 9.618, 8.199], [7.549, 8.554, 5.347], [4.102, 2.273, 13.482], [3.761, 3.277, 12.248], [0.167, 6.698, 8.733], [8.772, 8.165, 7.497], [3.753, 8.69, 9.174], [2.9, 9.987, 9.59], [9.89, 0.076, 7.92], [8.023, 0.682, 13.694], [4.954, 1.074, 12.785], [0.75, 8.021, 7.937], [9.453, 7.088, 11.658], [0.908, 9.389, 12.015], [2.434, 0.303, 8.233], [7.211, 8.797, 10.678], [8.033, 7.885, 11.699], [2.649, 4.152, 11.485], [3.179, 4.362, 10.002], [5.025, 7.752, 8.758], [9.002, 6.321, 5.528], [6.081, 1.772, 10.429], [10.246, 2.674, 8.071], [8.577, 7.471, 16.358], [6.013, 2.256, 8.904], [10.251, 0.094, 12.081], [3.163, 4.462, 7.31], [9.616, 0.529, 13.593], [2.401, 5.5, 12.344], [6.218, 9.84, 11.385], [3.552, 1.296, 5.989], [1.809, 5.321, 7.007], [1.904, 9.404, 13.267], [9.44, 5.14, 6.557], [1.423, 5.681, 8.56], [2.34, 0.419, 6.623], [2.832, 5.808, 13.91], [8.935, 7.883, 5.888], [7.305, 10.165, 7.474], [1.607, 9.585, 10.536], [4.386, 6.222, 13.987], [4.047, 4.688, 8.702], [1.264, 8.144, 6.388], [5.156, 1.198, 8.007], [0.493, 4.634, 6.287], [6.263, 7.859, 9.774], [5.272, 0.64, 11.278], [6.36, 2.687, 16.87], [9.471, 5.82, 8.034], [0.996, 1.225, 6.217], [10.416, 8.448, 5.484], [9.193, 5.642, 12.254], [2.024, 6.709, 6.141], [6.22, 2.295, 5.879], [6.49, 9.203, 6.426], [7.465, 2.416, 8.195], [5.609, 8.139, 7.282], [10.12, 7.056, 10.17], [2.268, 9.375, 6.1], [1.186, 3.383, 11.375], [5.518, 10.246, 5.692], [4.598, 5.112, 24.603], [3.356, 4.734, 20.633], [7.083, 10.361, 22.835], [8.558, 3.361, 24.222], [9.705, 7.035, 20.534], [0.031, 4.394, 14.394], [10.302, 2.037, 13.71], [1.833, 3.358, 22.836], [4.601, 8.61, 24.599], [7.08, 3.362, 22.84], [9.805, 3.37, 22.635], [4.601, 1.611, 24.6], [0.765, 3.591, 19.096], [5.968, 5.112, 23.13], [4.558, 10.363, 22.642], [6.188, 6.853, 18.998], [5.628, 0.405, 15.542], [1.833, 6.858, 22.838], [2.158, 1.606, 24.65], [9.853, 1.613, 24.588], [3.158, 1.357, 17.157], [0.72, 5.108, 23.121], [4.605, 9.745, 18.612], [7.412, 8.612, 24.651], [2.158, 5.106, 24.651], [0.466, 8.606, 21.023], [0.236, 6.436, 18.828], [2.278, 9.397, 16.082], [10.236, 0.02, 20.316], [0.723, 8.607, 23.119], [4.554, 6.863, 22.644], [5.886, 5.108, 21.024], [6.941, 0.258, 18.682], [8.61, 8.706, 20.061], [5.71, 6.879, 15.314], [7.87, 8.516, 17.343], [7.124, 5.016, 18.744], [0.723, 1.607, 23.118], [7.414, 1.61, 24.65], [0.589, 1.754, 21.033], [0.907, 2.661, 16.517], [6.874, 8.868, 19.046], [1.59, 1.713, 18.399], [2.158, 8.609, 24.65], [1.696, 10.474, 19.43], [7.082, 6.861, 22.84], [1.836, 10.358, 22.833], [9.7, 3.371, 20.501], [5.862, 5.31, 16.486], [1.889, 6.946, 14.538], [9.851, 5.113, 24.596], [4.937, 3.313, 20.434], [9.853, 8.609, 24.591], [8.559, 6.859, 24.223], [4.553, 3.366, 22.645], [9.806, 6.862, 22.634], [7.411, 5.111, 24.653], [3.304, 3.357, 24.229], [8.559, 10.359, 24.22], [5.97, 1.61, 23.128], [9.809, 10.362, 22.634], [3.305, 10.357, 24.226], [0.579, 5.267, 21.032], [9.166, 3.82, 13.035], [6.861, 3.159, 19.501], [4.798, 6.757, 20.505], [3.305, 6.857, 24.229], [5.971, 8.611, 23.128], [4.161, 10.13, 16.665], [8.913, 3.768, 18.299], [5.463, 1.442, 21.002], [8.014, 1.774, 18.308], [0.037, 2.094, 10.178], [10.115, 0.934, 18.439], [10.256, 10.04, 14.667], [1.249, 2.982, 14.765], [6.962, 1.709, 15.081], [7.65, 3.323, 14.073], [4.963, 4.396, 18.647], [5.677, 8.547, 20.915], [3.818, 0.106, 20.361], [2.608, 4.397, 14.747], [1.094, 8.644, 14.947], [8.517, 5.351, 20.264], [5.118, 2.855, 14.592], [10.15, 7.723, 15.958], [2.288, 5.104, 17.811], [8.522, 6.022, 17.231], [3.317, 2.063, 19.725], [4.578, 3.696, 16.732], [4.84, 8.266, 16.262], [10.445, 4.909, 17.376], [2.041, 5.551, 19.614], [9.02, 2.858, 11.141], [2.991, 7.168, 19.759], [8.334, 1.468, 16.271], [8.731, 1.638, 20.34], [2.661, 1.816, 14.097]]}, "structure_after_r2SCAN": {"cell_angstrom": [10.5, 10.5, 30.0], "elements": "O Si O O Si Si O O O O O Si O Si O Si O O Si O O O O Si Si O Si O Si O Si O O O Si Si O O Si O O O Si O Si O Si Si Si O O O Si Si O O O Si O O O O O O O Si O O O O O O O O O Hf Hf O O O O O O O O Hf O O O O O O O Hf O O O O O O Hf Hf O O O O Hf O Hf Hf O O O Hf Hf O O O O Hf O O O Hf O Hf O O O Hf Hf Hf O Hf O Hf O Hf Hf Hf Hf O O Hf Po O O Ta Ta O O O Po O Ta O O O O O O Po O Po Ta O O O O O", "tags": "10000011001001100010110110111100101010111001000100110000111000100000101021221112222212211222121221111221111112211112122111212222222222111122111111111111111111111111111111", "positions_angstrom": [[8.35, 9.566, 9.778], [5.124, 1.172, 6.369], [5.323, 3.706, 8.707], [8.865, 1.651, 6.072], [7.66, 2.62, 6.591], [10.136, 1.412, 7.042], [8.046, 7.546, 14.929], [3.891, 0.426, 10.515], [8.237, 4.099, 6.338], [4.528, 6.225, 8.713], [0.101, 8.247, 12.325], [8.641, 9.618, 8.199], [7.549, 8.554, 5.347], [4.374, 2.444, 13.48], [3.958, 3.398, 12.211], [0.167, 6.698, 8.733], [8.772, 8.165, 7.497], [3.753, 8.69, 9.174], [2.942, 10.014, 9.577], [9.89, 0.076, 7.92], [8.34, 0.983, 13.7], [5.056, 1.14, 12.787], [0.75, 8.021, 7.937], [9.529, 7.232, 11.657], [1.015, 9.548, 11.979], [2.434, 0.303, 8.233], [7.21, 8.806, 10.675], [8.044, 7.911, 11.705], [2.77, 4.204, 11.485], [3.156, 4.308, 9.951], [5.025, 7.752, 8.758], [9.002, 6.321, 5.528], [6.12, 1.759, 10.416], [10.246, 2.674, 8.071], [8.959, 7.75, 16.25], [6.013, 2.256, 8.904], [10.473, 0.351, 12.083], [3.163, 4.462, 7.31], [9.921, 0.777, 13.644], [2.558, 5.619, 12.229], [6.223, 9.835, 11.406], [3.552, 1.296, 5.989], [1.809, 5.321, 7.007], [2.111, 9.547, 13.135], [9.44, 5.14, 6.557], [1.423, 5.681, 8.56], [2.34, 0.419, 6.623], [3.159, 6.046, 13.714], [8.935, 7.883, 5.888], [7.305, 10.165, 7.474], [1.614, 9.674, 10.465], [4.679, 6.54, 13.557], [4.047, 4.688, 8.702], [1.264, 8.144, 6.388], [5.156, 1.198, 8.007], [0.493, 4.634, 6.287], [6.267, 7.866, 9.769], [5.306, 0.656, 11.294], [6.845, 3.158, 16.773], [9.471, 5.82, 8.034], [0.996, 1.225, 6.217], [10.416, 8.448, 5.484], [9.388, 5.799, 12.294], [2.024, 6.709, 6.141], [6.22, 2.295, 5.879], [6.49, 9.203, 6.426], [7.465, 2.416, 8.195], [5.609, 8.139, 7.282], [10.126, 7.122, 10.149], [2.268, 9.375, 6.1], [1.308, 3.421, 11.442], [5.518, 10.246, 5.692], [5.376, 5.63, 24.469], [4.07, 5.29, 20.484], [7.86, 10.879, 22.701], [9.335, 3.88, 24.088], [10.451, 7.534, 20.428], [0.379, 4.652, 14.356], [10.65, 2.253, 13.776], [2.61, 3.876, 22.702], [5.378, 9.128, 24.466], [7.857, 3.881, 22.706], [10.582, 3.888, 22.501], [5.378, 2.129, 24.466], [1.524, 4.124, 18.972], [6.745, 5.63, 22.996], [5.335, 10.882, 22.509], [6.842, 7.334, 18.901], [6.085, 0.709, 15.599], [2.61, 7.376, 22.705], [2.936, 2.124, 24.516], [10.63, 2.132, 24.454], [3.568, 1.581, 17.003], [1.497, 5.627, 22.988], [5.284, 10.112, 18.44], [8.19, 9.131, 24.517], [2.935, 5.624, 24.518], [1.2, 9.085, 20.895], [0.893, 6.912, 18.674], [2.639, 9.607, 16.031], [10.972, 0.484, 20.254], [1.5, 9.126, 22.985], [5.332, 7.382, 22.51], [6.623, 5.614, 20.851], [7.597, 0.748, 18.761], [9.311, 9.132, 19.915], [6.058, 7.253, 14.845], [8.392, 8.939, 17.163], [7.841, 5.51, 18.862], [1.5, 2.126, 22.985], [8.191, 2.129, 24.516], [1.382, 2.27, 20.87], [1.378, 3.144, 16.551], [7.562, 9.329, 18.925], [2.24, 2.132, 18.36], [2.936, 9.128, 24.516], [2.424, 10.93, 19.427], [7.859, 7.379, 22.706], [2.613, 10.877, 22.7], [10.501, 3.863, 20.403], [6.039, 5.724, 15.987], [2.247, 7.174, 14.409], [10.629, 5.632, 24.462], [5.601, 3.81, 20.293], [10.63, 9.128, 24.457], [9.336, 7.378, 24.089], [5.33, 3.885, 22.511], [10.583, 7.38, 22.5], [8.188, 5.629, 24.519], [4.081, 3.875, 24.095], [9.336, 10.878, 24.086], [6.747, 2.129, 22.994], [10.586, 10.88, 22.5], [4.082, 10.876, 24.092], [1.36, 5.797, 20.888], [9.499, 3.996, 13.043], [7.485, 3.602, 19.385], [5.452, 7.256, 20.378], [4.082, 7.376, 24.095], [6.748, 9.13, 22.994], [4.579, 10.369, 16.58], [9.622, 4.22, 18.311], [6.153, 1.961, 20.889], [8.692, 2.226, 18.292], [0.152, 2.174, 10.2], [10.774, 1.348, 18.378], [10.563, 10.214, 14.639], [1.62, 3.274, 14.764], [7.354, 2.052, 15.145], [7.977, 3.644, 14.089], [5.647, 4.947, 18.481], [6.337, 9.078, 20.77], [4.632, 0.584, 20.222], [3.001, 4.665, 14.623], [1.461, 8.854, 14.905], [9.276, 5.822, 20.279], [5.438, 3.047, 14.515], [10.568, 7.869, 15.887], [2.951, 5.621, 17.588], [8.964, 6.365, 17.202], [4.1, 2.536, 19.465], [5.066, 4.151, 16.695], [5.18, 8.583, 15.836], [11.058, 5.384, 17.282], [2.745, 6.043, 19.406], [9.192, 3.012, 11.128], [3.667, 7.676, 19.57], [8.818, 1.822, 16.254], [9.471, 2.174, 20.296], [2.943, 2.019, 14.134]]}, "run_times": ["melt and quench of 2 cells with the learned potential PET-MAD, 64 runs (170 atoms): 2,126 to 9,686 s each on 4 vCPUs (AMD EPYC, Intel Xeon).", "r²SCAN relaxation, 126 runs (170 atoms): 477 to 2,727 s each on 16 vCPUs (AMD EPYC, Intel Xeon).", "HSE06 single point, 4 runs (170 atoms): 732 to 1,342 s each on 16 vCPUs (AMD EPYC, Intel Xeon)."]}